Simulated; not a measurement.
{"formula": "Au5Al", "space_group": "C2/m", "property": "electric field gradients and quadrupole couplings", "method": {"name": "r²SCAN", "program": "dft", "known_error": "These runs use's own PAW data, which differ from the ground state's."}, "notes": ["The gradients are for atoms at rest. Vzz is the tensor's principal value of largest size. A coupling is the size of eQVzz/h, for the isotope's tabulated quadrupole moment Q (Stone, IAEA, INDC(NDS)-0833, 2021). A site's number counts its element's sites in the structure's order.", "Spin–orbit coupling is left out, which can move the gradients at and beside Au. In our tests it moved some heavy elements' by next to nothing, and Bi's in Bi₂Se₃ by over half."], "caution": "Some of these results are doubtful; see the notes after them.", "values": {"sites": {"Au1": {"Vzz_1e21_V_per_m2": -7.11, "asymmetry": 0.4, "Vzz_axis": "at 38° to its shortest bond (to Au)", "isotope": "197Au", "quadrupole_coupling_size_MHz": 94.0, "highest_NQR_line_MHz": 48.2}, "Au2": {"Vzz_1e21_V_per_m2": -7.71, "asymmetry": 0.44, "Vzz_axis": "at 66° to its shortest bond (to Al)", "isotope": "197Au", "quadrupole_coupling_size_MHz": 102, "highest_NQR_line_MHz": 52.6}, "Au3": {"Vzz_1e21_V_per_m2": -7.21, "asymmetry": 0.77, "Vzz_axis": "at 84° to its shortest bond (to Al)", "isotope": "197Au", "quadrupole_coupling_size_MHz": 95.3, "highest_NQR_line_MHz": 52.1}, "Al": {"Vzz_1e21_V_per_m2": 1.12, "asymmetry": 0.46, "isotope": "27Al", "quadrupole_coupling_size_MHz": 3.99, "highest_NQR_line_MHz": 1.15}}}, "structure": {"cell": {"a": 9.952, "b": 3.13, "c": 7.169, "beta": 113.21}, "sites": [["Au", "2a", 0, 0, 0], ["Au", "4i", 0.3252, 0, 0.188], ["Au", "4i", 0.3579, 0, 0.6505], ["Al", "2c", 0, 0, 0.5]], "relaxed_in": "r²SCAN", "starting_structure": "a calculated one from the Alexandria database"}, "ground_state": {"method": "r²SCAN", "program": "dft", "energy_above_hull_meV_per_atom": 35, "magnetic_order": "none"}, "notes_on_the_results": {"notes": ["By Löwdin's projections in the DFT code, Au1's d orbitals hold 9.78 electrons, and dxy + dx²−y² − (dxz + dyz)/2 − dz² is +0.02, with z along the axis of Vzz; Au2's d orbitals hold 9.73 electrons, and dxy + dx²−y² − (dxz + dyz)/2 − dz² is −0.02, with z along the axis of Vzz; Au3's d orbitals hold 9.69 electrons, and dxy + dx²−y² − (dxz + dyz)/2 − dz² is −0.03, with z along the axis of Vzz. These counts move charge from anions to cations, so they compare only between sites with like neighbours, and to about 0.03 electron. A positive imbalance makes Vzz more positive, but uneven p orbitals, which aren't counted, often outweigh it.", "The gradient at Au1, Au2 and Au3 is less sure than the known error says. Those of linear gold(I) were 11 to 38% too small, and those of square-planar gold(III) up to 1.9 mm/s off, most of all where the measured one is near zero.", "At Al, a coarser mesh of k-points may change the gradient by up to a quarter, or by 0.04 × 10²¹ V/m² where it is small.", "The remaining notes are on the crystal's structure and ground state.", "The crystal's relaxation began in space group Cm with 6 atoms in the primitive cell, and ended within 0.03 Å of the higher symmetry of space group C2/m."]}, "run_times": {"this_property": ["r²SCAN single point with electric field gradients (6 atoms, 3,888 k-points): 33 s on 16 vCPUs (Intel Xeon).", "r²SCAN single point with electric field gradients on a coarser k-mesh as a check (6 atoms, 1,920 k-points): 52 s on 4 vCPUs (Intel Xeon).", "r²SCAN single point (6 atoms, 972 k-points): 26 s on 4 vCPUs (AMD EPYC).", "Together these used 14 vCPU-minutes."]}}